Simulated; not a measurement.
{"formula": "C8H4F3NO3", "space_group": "Pnma", "property": "effective masses", "method": {"name": "r²SCAN+rVV10 without spin–orbit coupling or phonons, as the bare bands' conductivity masses, averaged over each edge's carriers at 300 K", "program": "The DFT code and BoltzTraP2 26.3.1"}, "notes": ["A carrier's mass is the harmonic mean over directions.", "The distance to the next band is the least at one k-point, among the states within 0.1 eV of the edge.", "A density-of-states mass gives the effective density of states at 300 K, and can lie under the conductivity mass where a band isn't parabolic.", "The remaining notes are on the crystal's structure and ground state.", "In a crystal of molecules, the gap in r²SCAN+rVV10 was typically 35 to 45% narrower than by G₀W₀ in our tests."], "values": {"electron_mass_mₑ": 4.3, "electron_masses_by_direction_mₑ": {"along b": 2.9, "along a": 5.6, "along c": 5.7}, "electron_density_of_states_mass_mₑ": 3.8, "effective_density_of_conduction_states_at_300_K_per_cm3": 1.9e+20, "conduction_bottom_at": "Γ", "distance_to_the_next_conduction_band_eV": 0.0, "hole_mass_mₑ": 9.7, "hole_masses_by_direction_mₑ": {"along b": 6.0, "along a": 9.9, "along c": 24}, "hole_density_of_states_mass_mₑ": 9.1, "effective_density_of_valence_states_at_300_K_per_cm3": 6.8e+20, "valence_top_at": "Γ", "distance_to_the_next_valence_band_eV": 0.0}, "structure": {"cell": {"a": 11.693, "b": 6.349, "c": 10.602}, "sites": [["C", "4c", 0.0139, 0.25, 0.0971], ["C", "4c", 0.0435, 0.25, 0.9704], ["C", "4c", 0.3126, 0.25, 0.4579], ["C", "4c", 0.345, 0.25, 0.5832], ["C", "4c", 0.3626, 0.25, 0.2335], ["C", "4c", 0.3986, 0.25, 0.3665], ["C", "4c", 0.4564, 0.25, 0.1295], ["C", "4c", 0.459, 0.25, 0.6214], ["H", "4c", 0.0812, 0.25, 0.1668], ["H", "4c", 0.1327, 0.25, 0.9425], ["H", "4c", 0.2234, 0.25, 0.431], ["H", "4c", 0.4802, 0.25, 0.7207], ["O", "4c", 0.1554, 0.25, 0.6456], ["O", "4c", 0.2637, 0.25, 0.1996], ["O", "4c", 0.2857, 0.25, 0.7907], ["N", "4c", 0.2556, 0.25, 0.6802], ["F", "4c", 0.4089, 0.25, 0.0163], ["F", "8d", 0.0241, 0.0794, 0.3605]], "relaxed_in": "r²SCAN+rVV10", "starting_structure": "a measured one from the Crystallography Open Database"}, "ground_state": {"method": "r²SCAN+rVV10", "program": "dft", "energy_above_hull_meV_per_atom": 431, "magnetic_order": "none"}, "notes_on_the_results": {"notes": ["The remaining notes are on the crystal's structure and ground state.", "Its volume ends 8% smaller than in the measured structure from which it began. The calculation leaves out thermal and zero-point expansion."], "on_the_method": {"known_error": "We have no test on crystals of molecules or on bands as narrow as its electrons' and holes', whose masses depend strongly on the functional, and whose real carriers often hop as small polarons."}}, "run_times": {"this_property": ["r²SCAN+rVV10 single point with band energies, 7 runs (76 atoms, 12 k-points): from 7 s (bands at 1 k-point) to 2.1 min (bands at 320 k-points) on 16 vCPUs, summing to 5.8 min.", "BoltzTraP2, band interpolation and Boltzmann transport (76 atoms, 22 bands, 305 irreducible k-points): 8 s on 4 vCPUs (AMD EPYC).", "Together these used 94 vCPU-minutes."]}}